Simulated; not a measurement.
{"formula": "Y2Pd3Ga4Al", "space_group": "P-4m2", "property": "relaxed structure and formation energy", "method": {"name": "r²SCAN", "program": "dft", "known_error": "On alloys and other crystals with few anions or none in our tests, it missed measured formation enthalpies by 0.05 eV per atom and volumes by 1.5% on average. Its competing phases and elements may have used any of our builds. Put on one zero, their energies agreed within 0.13 meV per atom in nine of ten, but about one magnetic run in fifty ended in another state."}, "notes": ["A learned potential took the relaxation's first steps, and DFT finished it. No distortion of lower symmetry was looked for, except any that an order of spins or orbitals brings, so the crystal may be unstable against one.", "The hull is built from a list of measured and predicted phases of these elements, in the same method. Most of those were relaxed by a learned potential and then loosely by DFT, which in a few left the potential's cell as it was.", "In our tests the cohesive energies of 22 transition metals missed by 0.4 eV per atom on average, and a compound carries its elements' errors in proportion.", "The states at the Fermi level are averaged over about 0.1 eV.", "A label such as Pd1 counts that element's sites, in the structure's order.", "Our list of phases has no other structure of this formula, so none was compared."], "values": {"formation_energy_eV_per_atom": -0.795, "energy_above_hull_meV_per_atom": 76, "cohesive_energy_eV_per_atom": 4.34, "band_gap_eV": 0.0, "states_at_fermi_level_per_eV_per_atom": 0.51, "unenhanced_sommerfeld_coefficient_mJ_per_K2_per_mol_of_atoms": 1.19, "density_g_per_cm3": 7.26, "volume_Å3_per_atom": 18.37, "magnetic_order": "none", "dimensions_of_bonding": 3, "is_polar": false, "nearest_neighbours_Å": {"Pd–Ga": 2.44, "Ga–Al": 2.57, "Y–Ga": 3.15}, "neighbours": {"Y": "8 Ga (4 at 3.15 and 4 at 3.39 Å), 6 Pd (4 at 3.15 and 2 at 3.44 Å) and 2 Al at 3.44 Å", "Pd1": "4 Ga at 2.57 Å, 4 Al at 2.90 Å and 4 Y at 3.44 Å [distorted cuboctahedron]", "Pd2": "5 Ga (1 at 2.44 and 4 at 2.52 Å) and 4 Y at 3.15 Å", "Ga1 and Ga2": "4 Pd at 2.52 Å, 4 Ga at 2.90 Å and 4 Y at 3.39 Å [distorted cuboctahedron]", "Ga3": "3 Pd (1 at 2.44 and 2 at 2.57 Å), 2 Al at 2.57 Å and 4 Y at 3.15 Å", "Al": "4 Ga at 2.57 Å, 4 Pd at 2.90 Å and 4 Y at 3.44 Å [distorted cuboctahedron]"}, "lowest_mixture_of_other_formulas": [{"formula": "YPdGa2", "space_group": "Cmcm", "share_of_atoms": 0.8, "formation_energy_eV_per_atom": -0.857, "structure_is_from": "the Materials Project"}, {"formula": "PdAl", "space_group": "P2_13", "share_of_atoms": 0.2, "formation_energy_eV_per_atom": -0.926, "structure_is_from": "the Materials Project"}], "energy_above_that_mixture_meV_per_atom": 76}, "structure": {"cell": {"a": 4.106, "c": 10.899}, "sites": [["Y", "2g", 0, 0.5, 0.2528], ["Pd", "1a", 0, 0, 0], ["Pd", "2g", 0, 0.5, 0.6339], ["Ga", "1c", 0.5, 0.5, 0.5], ["Ga", "1d", 0, 0, 0.5], ["Ga", "2g", 0, 0.5, 0.8583], ["Al", "1b", 0.5, 0.5, 0]], "relaxed_in": "r²SCAN", "before_relaxation": {"source": "a calculated one from the Alexandria database", "space_group": "P-4m2", "cell": {"a": 4.072, "c": 11.305}, "sites": [["Y", "2g", 0, 0.5, 0.2499], ["Pd", "1a", 0, 0, 0], ["Pd", "2g", 0, 0.5, 0.6396], ["Ga", "1c", 0.5, 0.5, 0.5], ["Ga", "1d", 0, 0, 0.5], ["Ga", "2g", 0, 0.5, 0.8586], ["Al", "1b", 0.5, 0.5, 0]]}}, "notes_on_the_results": {"notes": ["The formation energy is relative to hcp Y (ferromagnetic in r²SCAN, unlike the real metal; the moments lower that metal by about 40 meV per Y atom), fcc Pd (ferromagnetic in r²SCAN, unlike the real metal; the moments lower that metal by about 10 meV per Pd atom), α-Ga and fcc Al.", "No lower state came from starting with parallel or opposed spins."]}, "run_times": {"relaxation_and_ground_state": ["The learned potential PET-MAD, first guess at the structure, which DFT may not use (10 atoms): 16 s on 4 vCPUs (AMD EPYC).", "r²SCAN single point, 8 runs (10 atoms): from 10 s (216 k-points, light settings) to 21 s (196 k-points, spin-polarised, light settings) on 4 vCPUs (AMD EPYC), summing to 2.0 min.", "r²SCAN single point, 4 runs (20 atoms, spin-polarised, light settings): from 11 s to 35 s (both of those: 98 k-points) on 16 vCPUs, summing to 1.7 min.", "r²SCAN relaxation (10 atoms, 196 k-points, 6 steps): 25 s on 4 vCPUs (AMD EPYC).", "r²SCAN single point with band energies (10 atoms, 256 k-points, bands at 126 k-points): 9 s on 16 vCPUs (Intel Xeon).", "Together these used 41 vCPU-minutes."]}}